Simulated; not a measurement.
{"formula": "Ba3Fe2MoO9", "space_group": "P-3m1", "property": "magnetic ground state among collinear orders", "method": {"name": "r²SCAN+U (U = 2.5 eV on Fe and 2.7 eV on Mo)", "program": "dft", "known_error": "On oxides and halides with a U in our tests, it told rightly whether a magnet has a net moment or is an antiferromagnet in 158 of 184, missed measured ordered moments by 0.3 μB on average, and gave an order to 10 of 11 that really have none. Its competing phases and elements may have used one too. Put on one zero, their energies agreed within 0.13 meV per atom in nine of ten, but about one magnetic run in fifty ended in another state."}, "notes": ["The moments are spins alone, and a site's is that within a sphere whose radius is about 0.4 of its atom's shortest bond.", "A label such as O2 counts that element's sites, in the structure's order.", "In our tests on oxides, the gap in r²SCAN with a U missed measured ones by 0.5 eV on average, and was about as often too wide as too narrow."], "caution": "Some of these results are doubtful; see the notes after them.", "values": {"magnetic_order": "antiferromagnetic", "kind_of_order_is_decided_in_this_method": true, "net_moment_μB_per_formula_unit": 0.0, "site_moments_μB": {"Fe": [3.86, -3.86], "O2": [0.04, -0.04]}, "list_of_orders": [{"order": "the ground state's order (spins opposed in all of the Fe–Fe pairs at 3.92 Å and all at 5.90 Å)", "energy_meV_per_magnetic_atom": -222}, {"order": "spins opposed in all of the Fe–Fe pairs at 3.92 Å and none at 5.90 Å", "energy_meV_per_magnetic_atom": -217}, {"order": "spins opposed in 2/3 of the Fe–Fe pairs at 3.92 Å and 1/3 at 5.90 Å", "energy_meV_per_magnetic_atom": -157}, {"order": "spins opposed in 2/3 of the Fe–Fe pairs at 3.92 Å and 2/3 at 5.90 Å", "energy_meV_per_magnetic_atom": -151}, {"order": "parallel spins", "energy_meV_per_magnetic_atom": 0}]}, "structure": {"cell": {"a": 5.706, "c": 7.012}, "sites": [["Ba", "1a", 0, 0, 0], ["Ba", "2d", "1/3", "2/3", 0.3296], ["Fe", "2d", "1/3", "2/3", 0.8525], ["Mo", "1b", 0, 0, 0.5], ["O", "3e", 0.5, 0, 0], ["O", "6i", 0.1598, 0.8402, 0.658]], "relaxed_in": "r²SCAN+U (U = 2.5 eV on Fe and 2.7 eV on Mo)", "starting_structure": "a calculated one from the Alexandria database"}, "ground_state": {"method": "r²SCAN+U", "program": "dft", "energy_above_hull_meV_per_atom": 0}, "notes_on_the_results": {"notes": ["By their coarse meshes of k-points, the list's energies can be several meV off.", "Spins are opposed in all of the Fe–Fe pairs at 3.89 Å. The spins form alternating (001) layers, 2.1 to 4.9 Å apart. The pairs that O bridges at over 140° are Fe–O–Fe at 3.89 Å (180°), all opposed.", "This is the lowest state found from nine collinear starts. The list's distances and energies, per Fe, are from rougher runs with fewer k-points, on the structure relaxed from parallel spins. With the two compared states relaxed and with the full k-points, this state lies 227 meV per Fe below parallel spins. The list leaves out further states, from −86 up."]}}